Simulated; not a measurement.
{"property": "formation energy and charge levels of a defect in a 2D semiconductor or insulator", "host": "monolayer WSe₂ (2H) under 2% biaxial compression", "formula": "WSe2", "defect": "W on a site of Se", "symbol": "W_Se", "series": ["Atoms on a site of Se, in monolayer WSe₂ under 2% biaxial compression, with what is put in changing", "W_Se in monolayer WSe₂, with the biaxial strain changing"], "method": "Plane-wave PAW DFT in our DFT code, on a free-standing monolayer that repeats only in its plane, with no symmetry and no vibrations. r²SCAN+rVV10 made 91 rough relaxations in a cell of 48 sites at one k-point, from different sites, remade bonds, random moves and net spins, and from the lowest neutral shapes among 120 relaxations in the learned potential PET-MAD and in another. r²SCAN+rVV10 relaxed the lowest few at each charge in the main cell of 108 sites at Γ, and HSE06, which has no dispersion here, relaxed the lowest few of those, and each charge's shape at the next. r²SCAN+rVV10 also tried HSE06's lowest. rev-vdW-DF2 relaxed only r²SCAN+rVV10's lowest, or failing that HSE06's. Each of these three functionals has its own lattice, which is strained and held. Forces were brought under 0.025 eV/Å. The charges from −2 to +2 were tried. The screened hybrid is a single point on HSE06's structure. It is r²SCAN with a share of exact exchange that follows the sheet's calculated screening, from 7% at short range to 100% at long range. Spin–orbit coupling is only in the values that name it, which are single points with any moment along the normal. Each listed charge's lowest state in the main cell was tested by our DFT code's search for lower electronic states. A charged cell is corrected to a lone defect by our own form of the dielectric-slab correction (after Komsa and others, Phys. Rev. X 4, 031044), with r²SCAN+rVV10's static polarisabilities and the far atoms' potentials.", "lab_check_and_known_error": "This kind missed its lab check for levels, sites and ionisation energies, and passed it for the type of doping. The levels were measured by tunnelling in Mo and W dichalcogenides on substrates, while these sheets are free, and are themselves uncertain by 0.1 to 0.35 eV. With spin–orbit shifts added, HSE06's one-electron levels missed 21 measured depths by 0.30 eV on average (14% of the gap, against a mark of 10%), mostly by being shallower, and ordered 87% of clearly different pairs rightly. Its charge transition levels missed 12 by 0.29 eV (15%), the screened hybrid's by 0.27 (14%), and both ordered only 55% rightly. HSE06 had the measured type of doping in 24 of 26 cases, and the site, shape or spin in 10 of 14, some of them measured on thicker crystals, and two hosts' ionisation energies missed by 3% on average. Before doubtful measurements were set aside those were 25 of 29, 10 of 15 and, for three hosts, 6%. No formation energy was checked against a measurement. In r²SCAN+rVV10, and mostly in Mo and W dichalcogenides, a cell about twice as large moved formation energies and levels by 0.02 eV on average (under 1% of the mean energy or gap), though a shallow carrier's can move by 0.2. In that functional VASP repeated 49 formation energies to 0.02 eV on average (0.7% of their mean size), and 99 levels to under 0.01 eV (0.3% of the gap). In 59 cases from across this kind, a search with three times the starts found an HSE06 state that was over 0.1 eV lower (4% of a typical gap) at 10 of 195 charges, by up to 0.85 eV, though at none in a Mo or W dichalcogenide.", "definitions": "A defect counts as named while its guests stay near their sites and no other atom leaves its own by most of a bond. Other defects of the same atoms, such as swaps, weren't searched in full. Charge transition levels are thermodynamic, between the lowest shapes and spins found at each charge, and include the weakly screened energy of charging a sheet in vacuum. Of the band gaps, only the screened hybrid's and G₀W₀'s have that energy too, so a level just beyond another method's edge (a negative depth) can be inside a free sheet's gap. The screened hybrid's depths can be a few tenths of an eV too large, as its gap is mostly wider than G₀W₀'s and lacks spin–orbit coupling. A substrate or a dielectric would narrow the gap, and make donors and acceptors shallower. A carrier spreads over the cell if its mean weight on the outer half of the atoms is over 60% of that on all. A charge that is only such a carrier isn't counted, and a method that doesn't hold a charge has no value for its levels. A defect that is positive at mid-gap acts as a donor, and one that is negative as an acceptor, while a neutral one may still be a deep trap. There two charges are given where a level lies within 0.1 eV, and a neutral defect's spread carrier counts as given up. The screening length is 2π times the in-plane polarisability. One-electron levels are Kohn–Sham eigenvalues above that method's valence band, aligned by the far atoms with no charge correction. They're among the ten bands on either side of the last filled one, less those that spread over the cell. Without spin or spin–orbit coupling each holds two electrons. HSE06's solid reservoirs have r²SCAN+rVV10's cells, which are scaled to its own minimum unless they hold layers, chains or molecules. In a limit that is rich in one of the host's elements, the monolayer sets the other's, and no further compound is considered. A method in which the monolayer is unstable against its elements has no such limits. Heights count from the bent sheet, and nearest atoms are in Å from the defect's middle, with z along the normal. Moments are Hirshfeld's. A small v is a vacancy.", "notes": ["In HSE06 and r²SCAN+rVV10 neutral W_Se is metastable, since the same atoms are lower as another defect, which is described at the end. No barrier between them was calculated, and no other neutral value is of that form.", "W_Se(-1) is counted, in r²SCAN+rVV10 and the runs that start from it, with a net spin of 1 μB and another shape. There: One W lies 0.31 Å inwards and 0.65 Å sideways from a site of Se, with 4 W at 2.44 (×2), 2.73 and 3.33 Å and 3 Se at 2.66 (×2) and 3.11 Å.", "In HSE06 the level to the charge +2 lies well inside the valence band, and isn't listed.", "At the charge -2, HSE06 didn't hold a further electron at the defect."], "host_values": {"lattice_constants_Å": {"HSE06": [3.221], "r²SCAN+rVV10": [3.233], "rev-vdW-DF2": [3.238]}, "bonds_in_HSE06_Å": {"W–Se": [2.51]}, "band_gap_eV": {"HSE06": 2.15, "screened hybrid": 2.67, "r²SCAN+rVV10": 1.77, "rev-vdW-DF2": 1.55, "r²SCAN+rVV10 with spin–orbit coupling": 1.42}, "valence_band_from_the_vacuum_eV": {"HSE06": -5.4, "screened hybrid": -5.7, "r²SCAN+rVV10": -5.26, "rev-vdW-DF2": -5.24, "r²SCAN+rVV10 with spin–orbit coupling": -5.03}, "static_screening_length_in_r²SCAN+rVV10_Å": 43.5, "formation_energy_eV_per_formula_unit": {"HSE06": -1.9, "r²SCAN+rVV10": -1.58, "rev-vdW-DF2": -1.44}}, "formation_energy_when_neutral_eV": {"caution": "Some of these results are doubtful; see the notes after them.", "from bcc W and solid Se (P3_121)": {"HSE06": 6.25, "r²SCAN+rVV10": 6.3, "rev-vdW-DF2": 6.02}, "W-rich": {"HSE06": 5.3, "r²SCAN+rVV10": 5.51, "rev-vdW-DF2": 5.3}, "Se-rich": {"HSE06": 8.16, "r²SCAN+rVV10": 7.88, "rev-vdW-DF2": 7.47}, "notes_on_the_results": {"caution": ["At the charge 0 the same atoms were 0.2 eV lower as another defect, in HSE06, which isn't counted."]}}, "charge_with_the_Fermi_level_at_mid_gap": {"HSE06": "0", "screened hybrid": "0", "r²SCAN+rVV10": "0", "rev-vdW-DF2": "0"}, "charges_stable_within_the_gap": {"HSE06": [1, 0, -1], "screened hybrid": [1, 0, -1]}, "charge_transition_levels": [{"transition": "(+1/0)", "caution": "Some of these results are doubtful; see the notes after them.", "from_the_vacuum_eV": {"HSE06": -4.63, "screened hybrid": -4.63, "r²SCAN+rVV10": -4.64, "rev-vdW-DF2": -4.7, "r²SCAN+rVV10 with spin–orbit coupling": -4.59}, "above_the_valence_band_eV": {"HSE06": 0.77, "screened hybrid": 1.07, "r²SCAN+rVV10": 0.62, "rev-vdW-DF2": 0.54, "r²SCAN+rVV10 with spin–orbit coupling": 0.43}, "below_the_conduction_band_eV": {"HSE06": 1.38, "screened hybrid": 1.6, "r²SCAN+rVV10": 1.14, "rev-vdW-DF2": 1.01, "r²SCAN+rVV10 with spin–orbit coupling": 0.99}, "notes_on_the_results": {"caution": ["At the charge 0 the same atoms were 0.2 eV lower as another defect, in HSE06, which isn't counted."]}}, {"transition": "(0/-1)", "caution": "Some of these results are doubtful; see the notes after them.", "from_the_vacuum_eV": {"HSE06": -3.58, "screened hybrid": -3.64, "r²SCAN+rVV10": -3.68, "rev-vdW-DF2": -3.83, "r²SCAN+rVV10 with spin–orbit coupling": -3.73}, "above_the_valence_band_eV": {"HSE06": 1.82, "screened hybrid": 2.06, "r²SCAN+rVV10": 1.58, "rev-vdW-DF2": 1.4, "r²SCAN+rVV10 with spin–orbit coupling": 1.29}, "below_the_conduction_band_eV": {"HSE06": 0.33, "screened hybrid": 0.6, "r²SCAN+rVV10": 0.18, "rev-vdW-DF2": 0.14, "r²SCAN+rVV10 with spin–orbit coupling": 0.13}, "notes_on_the_results": {"caution": ["At the charge -1, r²SCAN+rVV10 has another shape or spin than HSE06, and rev-vdW-DF2 starts from that. At the charge 0 the same atoms were 0.2 eV lower as another defect, in HSE06, which isn't counted."]}}], "agreement_of_the_methods": "HSE06, r²SCAN+rVV10 and rev-vdW-DF2 agree on the sign of the formation energy from the elements, and span 0.28 eV, or 4% of the largest. HSE06, screened hybrid, r²SCAN+rVV10 and rev-vdW-DF2 agree on its charge at mid-gap. From the vacuum, the 4 functionals' (+1/0) levels span 0.07 eV, or 3% of HSE06's gap. From the vacuum, the 4 functionals' (0/-1) levels span 0.25 eV, or 12% of HSE06's gap.", "states": [{"charge": 1, "method": "HSE06", "net_spin_μB": 1, "structure": "One W lies 0.10 Å outwards and 0.50 Å sideways from a site of Se, with 4 W at 2.53 (×2), 2.82 and 3.69 Å and 4 Se at 2.70 (×2), 3.13 and 3.15 Å.", "largest_moments_μB": ["W 0.89", "W 0.08"], "Bader_charges_e": ["W +0.48"], "one_electron_levels_in_the_gap_eV": {"HSE06": ["0.05: up, filled, 77% on W, 23% on Se", "1.48: up, empty, 70% on W, 30% on Se", "1.67: up, empty, 71% on W, 29% on Se", "1.99: up, empty, 65% on W, 35% on Se", "2.04: up, empty, 62% on W, 38% on Se", "2.09: up, empty, 61% on W, 39% on Se", "1.66: down, empty, 67% on W, 33% on Se", "1.85: down, empty, 63% on W, 37% on Se", "2.04: down, empty, 60% on W, 40% on Se", "2.10: down, empty, 66% on W, 34% on Se"], "r²SCAN+rVV10 with spin–orbit coupling": ["0.06: filled", "0.86: empty", "0.95: empty", "0.99: empty", "1.17: empty", "1.30: empty", "1.34: empty", "1.39 (×2): empty"]}, "charge_correction_eV": 0.8, "nearest_atoms": ["W 0.00 0.00 1.68", "W 0.00 -2.21 -0.08", "W 1.58 0.44 -0.25", "W -1.59 0.44 -0.24", "Se 1.52 2.22 1.62", "Se -1.53 2.22 1.63", "Se 3.09 -0.51 1.58", "Se -3.11 -0.51 1.58", "Se -1.57 -3.19 1.62", "Se 1.56 -3.20 1.62", "Se -0.01 -0.49 -1.95", "W -0.01 3.23 -0.11"]}, {"charge": 0, "method": "HSE06", "net_spin_μB": 2, "structure": "One W lies 0.15 Å outwards and 0.17 Å sideways from a site of Se, with 3 W at 2.57, 2.59 and 2.72 Å and 6 Se at 2.99, 3.02, 3.06, 3.10 and 3.29 (×2) Å.", "largest_moments_μB": ["W 1.68", "W -0.10", "W -0.10", "W 0.09", "W 0.09", "W -0.08", "W 0.06"], "Bader_charges_e": ["W +0.39"], "one_electron_levels_in_the_gap_eV": {"HSE06": ["0.52: up, filled, 78% on W, 22% on Se", "0.58: up, filled, 77% on W, 23% on Se", "1.84: up, empty, 71% on W, 29% on Se", "0.11: down, filled, 72% on W, 28% on Se"], "r²SCAN+rVV10 with spin–orbit coupling": ["0.40: filled", "0.63: filled", "1.12: empty"]}, "nearest_atoms": ["W 0.00 0.00 1.74", "W -1.71 0.97 -0.13", "W 1.42 0.95 -0.18", "W -0.13 -1.74 -0.17", "Se 2.99 0.03 1.59", "Se 1.44 -2.64 1.59", "Se 1.35 2.74 1.62", "Se -1.71 -2.58 1.62", "Se -3.30 0.08 1.61", "Se -1.74 2.78 1.60", "Se -0.16 0.07 -1.91"]}, {"charge": -1, "method": "HSE06", "net_spin_μB": 3, "structure": "One W lies 0.19 Å outwards from a site of Se, with 3 W at 2.66 Å and 6 Se at 3.14 Å.", "largest_moments_μB": ["W 2.46", "W -0.14", "W -0.14", "W -0.14", "W 0.12", "W 0.12", "W 0.12"], "Bader_charges_e": ["W +0.30"], "one_electron_levels_in_the_gap_eV": {"HSE06": ["0.16 (×2): up, filled, 72% on W, 28% on Se", "0.97 (×2): up, filled, 78% on W, 22% on Se", "1.05: up, filled, 80% on W, 20% on Se", "0.28 (×2): down, filled, 72% on W, 28% on Se"], "r²SCAN+rVV10 with spin–orbit coupling": ["0.54: filled", "0.64: filled", "0.67: filled", "1.30: empty"]}, "charge_correction_eV": 0.74, "nearest_atoms": ["W 0.00 0.00 1.80", "W -1.59 0.92 -0.12", "W 0.00 -1.83 -0.12", "W 1.59 0.92 -0.12", "Se -1.56 2.72 1.62", "Se 1.57 -2.71 1.62", "Se 3.13 -0.01 1.62", "Se 1.56 2.72 1.62", "Se -3.14 -0.01 1.62", "Se -1.57 -2.71 1.62", "Se 0.00 0.00 -1.83"], "next_states_found": [{"higher_by_eV": {"HSE06": 0.11}, "net_spin_μB": 1, "structure": "One W lies 0.31 Å inwards and 0.67 Å sideways from a site of Se, with 4 W at 2.43 (×2), 2.74 and 3.31 Å and 3 Se at 2.65 (×2) and 3.11 Å."}]}], "lowest_neutral_shapes_of_the_search": [{"method": "r²SCAN+rVV10, roughly, in the small cell", "above_the_lowest_eV": 0.0, "net_spin_μB": 2, "structure": "One W lies 0.13 Å outwards and 0.23 Å sideways from a site of Se, with 3 W at 2.55 (×2) and 2.72 Å and 6 Se at 2.96, 2.98, 3.12, 3.14 and 3.37 (×2) Å."}, {"method": "r²SCAN+rVV10, roughly, in the small cell", "above_the_lowest_eV": 0.26, "net_spin_μB": 0, "structure": "One W lies 0.12 Å inwards and 1.00 Å sideways from a site of Se, with 4 W at 2.33, 2.57, 3.11 and 3.19 Å and 3 Se at 2.55, 2.66 and 2.71 Å. Of the host's atoms, these have drawn apart: Se–W from 2.52 to 3.39 Å."}], "the_same_neutral_atoms_as_another_defect": {"lower_by_eV": {"HSE06": 0.21, "r²SCAN+rVV10": 0.31}, "method": "HSE06", "net_spin_μB": 0, "structure": "One W lies 0.13 Å outwards and 0.65 Å sideways from a site of Se, with 4 Se at 2.28, 2.51, 2.60 and 3.38 Å and 4 W at 2.61, 2.64, 2.91 and 3.49 Å. One Se lies 2.19 Å outwards and 0.35 Å sideways from a site of Se, with 1 W at 2.28 Å. A site of Se is empty, and around it W–W is 2.95 (×2) and 2.97 Å, against 3.22 Å in the perfect sheet. Those two sites are 3.23 Å apart, in one plane of atoms. The sheet bends by 0.2 Å across the cell."}, "run_times": ["r²SCAN+rVV10 single point in our DFT code (48 atoms): 22 s on 4 vCPUs (AMD EPYC).", "r²SCAN+rVV10 rough relaxations of the search, up to eight in turn, in our DFT code, 21 runs (48 atoms): 92 to 2,925 s each on 4 vCPUs (AMD EPYC, Intel Xeon).", "relaxations with a learned potential, and not DFT (48 atoms): 11 s on one shared H100.", "relaxations with the learned potential PET-MAD, and not DFT (48 atoms): 59 s on 16 vCPUs (Intel Xeon).", "r²SCAN+rVV10 single point in our DFT code, 6 runs (108 atoms): 49 to 159 s each on 16 vCPUs (AMD EPYC, Intel Xeon, Intel Xeon 6975P-C).", "r²SCAN+rVV10 relaxation in our DFT code, 14 runs (108 atoms): 74 to 516 s each on 16 vCPUs (AMD EPYC, Intel Xeon).", "HSE06 single point in our DFT code (108 atoms): 206 s on 16 vCPUs (Intel Xeon).", "HSE06 relaxation in our DFT code, 13 runs (108 atoms): 247 to 2,110 s each on 16 vCPUs (AMD EPYC, AMD EPYC 9755, Intel Xeon).", "r²SCAN+rVV10 search for a lower electronic state in our DFT code, 8 runs (108 atoms): 387 to 1,093 s each on 16 vCPUs (Intel Xeon).", "HSE06 search for a lower electronic state in our DFT code (108 atoms): 3,699 s on 16 vCPUs (AMD EPYC 9755).", "HSE06 search for a lower electronic state in our DFT code, 4 runs (108 atoms): 1,134 to 2,386 s each on 32 vCPUs (AMD EPYC, AMD EPYC 9755, Intel Xeon).", "screened hybrid single point in our DFT code (108 atoms): 26 s on one H100.", "screened hybrid single point with a search for a lower electronic state in our DFT code, 4 runs (108 atoms): 42 to 139 s each on one H100.", "rev-vdW-DF2 single point in our DFT code (108 atoms): 39 s on 16 vCPUs (Intel Xeon).", "rev-vdW-DF2 relaxation with a search for a lower electronic state in our DFT code, 4 runs (108 atoms): 113 to 438 s each on 16 vCPUs (AMD EPYC, Intel Xeon).", "r²SCAN+rVV10 spin–orbit single point in our DFT code (108 atoms): 21 s on one H100.", "r²SCAN+rVV10 spin–orbit single point with a search for a lower electronic state in our DFT code, 4 runs (108 atoms): 28 to 81 s each on one H100."]}